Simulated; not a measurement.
{"formula": "Hf2Mn", "space_group": "P-3m1", "property": "electric field gradients and quadrupole couplings", "method": {"name": "r²SCAN", "program": "dft", "known_error": "In our tests on 74 crystals, none a known magnet or with a U, 83 quadrupole couplings lay typically 10% from the measured ones, but small ones can be far off, and in four salts with nearly degenerate d orbitals Fe's Mössbauer splittings were mostly 1.6 to 3 times too large."}, "notes": ["The gradients are for atoms at rest. Vzz is the tensor's principal value of largest size. A coupling is the size of eQVzz/h, for the isotope's tabulated quadrupole moment Q (Stone, IAEA, INDC(NDS)-0833, 2021).", "Spin–orbit coupling is left out, which can move the gradients at and beside Hf. In our tests it moved some heavy elements' by next to nothing, and Bi's in Bi₂Se₃ by over half.", "The gradients are those of the magnetic state, whose order, uneven filling of the orbitals or slight distortion can give a site a gradient or an asymmetry that the structure's symmetry forbids. Where it makes a site's atoms differ, the largest is given. An NQR line leaves out the hyperfine field of that order, which would split it.", "The remaining notes are on the crystal's structure and ground state.", "r²SCAN can give a metal moments that are too large, or that the real one lacks, and can choose the wrong order.", "r²SCAN's large moments on Mn made several metals' volumes over 5% too large in our tests."], "caution": "Some of these results are doubtful; see the notes after them.", "values": {"sites": {"Hf": {"Vzz_1e21_V_per_m2": -3.29, "asymmetry": 0.0, "isotope": "177Hf", "quadrupole_coupling_size_MHz": 268, "highest_NQR_line_MHz": 57.5}, "Mn": {"Vzz_1e21_V_per_m2": 4.09, "asymmetry": 0.0, "Vzz_axis": "along c (towards a neighbouring Mn)", "isotope": "55Mn", "quadrupole_coupling_size_MHz": 32.6, "highest_NQR_line_MHz": 9.79}}}, "structure": {"cell": {"a": 4.702, "c": 3.043}, "sites": [["Hf", "2d", "1/3", "2/3", 0.27], ["Mn", "1a", 0, 0, 0]], "relaxed_in": "r²SCAN", "starting_structure": "a guess, made by putting other elements into a known structure and scaling its cell"}, "ground_state": {"method": "r²SCAN", "program": "dft", "energy_above_hull_meV_per_atom": 182, "magnetic_order": "antiferromagnetic"}, "notes_on_the_results": {"notes": ["By Löwdin's projections, Mn's d orbitals hold 5.56 electrons, and dxy + dx²−y² − (dxz + dyz)/2 − dz² is +0.14, with z along the axis of Vzz. These counts move charge from anions to cations, so they compare only between sites with like neighbours, and to about 0.03 electron. A positive imbalance makes Vzz more positive, but uneven p orbitals, which aren't counted, often outweigh it.", "At Hf, a coarser mesh of k-points may change the gradient by up to a quarter, or by 0.04 × 10²¹ V/m² where it is small.", "The remaining notes are on the crystal's structure and ground state.", "Another structure of this formula, one from the Materials Project in space group Fd-3m, lies 145 meV per atom below the crystal."]}, "run_times": {"this_property": ["r²SCAN single point with electric field gradients, 2 runs (6 atoms, spin-polarised): 36 s (2,112 k-points) and 57 s (3,888 k-points) on 16 vCPUs (AMD EPYC).", "r²SCAN single point (6 atoms, 864 k-points, spin-polarised): 99 s on 4 vCPUs (Intel Xeon).", "Together these used 31 vCPU-minutes."]}}